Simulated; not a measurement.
{"formula": "AlSiTe3", "space_group": "P-31m", "property": "lattice thermal conductivity", "of": {"temperature_K": 300}, "method": {"name": "the phonons' Boltzmann equation with three-phonon, four-phonon and isotope scattering, and wave-like tunnelling between branches, on forces from r²SCAN+rVV10", "program": "The DFT code, phono3py 4.13 and FourPhonon 1.3, with our own scripts for the force constants", "known_error": "In our test of r²SCAN+rVV10 near 300 K on 14 crystals of layers or chains, and none of molecules, it was typically a factor of 1.4 from the measured value, and mostly too high."}, "notes": ["The crystal is taken as perfectly ordered, and any mixing of its elements on one kind of site, as in a solid solution, would usually lower the conductivity, and greatly if their masses differ widely.", "The conductivity is a mean over directions, for the perfect lattice as it is at 0 K, whether or not that survives to this temperature.", "The force constants were fitted to the forces in 96 randomly displaced supercells, with Born charges found by perturbation theory with r²SCAN.", "Across weak bonds the value is the least sure: in three layered crystals, other random supercells moved it by 11 to 24%, and the ratio of the best direction to the worst by up to 37%.", "The strongest bonds set the cubic forces' share, which says little of a loosely held atom.", "The carriers' medians are weighted by the heat that each mode carries, and that of the free path needn't be the product of the other two. These medians follow whichever modes still carry the heat, so more scattering can raise them.", "The carriers' speed along a direction is only its part that way, and the figures that name no direction are of the mean.", "Branches are counted from the lowest at each wavevector.", "The phonons' mesh has 1,089 wavevectors, and a listed mode's share of the heat is that of all its equivalent wavevectors together. The modes nearest Γ also stand for the longer waves that the mesh misses, so their shares, and those of the lowest frequencies, depend on the mesh.", "Tunnelling between branches is in the conductivity, and is left out of the shares of the heat and of the medians.", "Wavevectors q are in the reciprocal axes of the conventional cell.", "The values leave out spin–orbit coupling.", "The remaining notes are on the crystal's structure and ground state.", "The gap in r²SCAN+rVV10 is typically 20 to 30% too narrow, by our tests.", "With spin–orbit coupling a gap in r²SCAN+rVV10 is usually too narrow, so it needn't be nearer the real one than the gap without."], "caution": "Some of these results are doubtful; see the notes after them.", "values": {"conductivity_W_per_m_K": 4.7, "conductivity_by_axis_W_per_m_K": {"a": 6.5, "b": 6.5, "c": 1.1}, "isotopically_pure_conductivity_W_per_m_K": 4.9, "conductivity_in_100_nm_grains_W_per_m_K": 3.1, "conductivity_by_axis_within_one_100_nm_grain_W_per_m_K": {"a": 4.3, "b": 4.3, "c": 0.55}, "frequency_below_which_heat_is_carried_in_100_nm_grains_cm-1": {"50%": 56, "90%": 89}, "percent_of_heat_by_the_lowest_three_branches_in_100_nm_grains": 67, "lattice_thermal_diffusivity_mm2_per_s": 3.6, "isochoric_heat_capacity_MJ_per_m3_K": 1.31, "heat_carriers": {"median_free_path_nm": 55, "median_speed_km_per_s": 2.1, "median_lifetime_ps": 19, "percent_of_heat_capacity_that_carries_half_the_heat": 1.8}, "heat_carriers_along_the_best_direction": {"median_speed_km_per_s": 1.7, "median_lifetime_ps": 18, "percent_of_heat_capacity_that_carries_half_the_heat": 1.3}, "heat_carriers_along_the_worst_direction": {"median_speed_km_per_s": 1.3, "median_lifetime_ps": 52, "percent_of_heat_capacity_that_carries_half_the_heat": 0.13}, "frequency_below_which_heat_is_carried_cm-1": {"50%": 45, "90%": 79}, "percent_of_heat_by_frequency_cm-1": {"0 to 20": 11, "20 to 30": 21, "30 to 40": 10, "40 to 50": 13, "50 to 60": 15, "60 to 70": 10, "70 to 80": 11, "80 to 90": 3, "90 to 100": 3, "over 100": 4}, "percent_of_heat_by_branch": {"1": 16, "2": 23, "3": 37, "4": 6, "5": 3, "6": 4, "7 to 30": 11}, "modes_that_carry_the_most_heat": [{"branch": 3, "at": "q = (1/11, 0, 1/9)", "equivalent_wavevectors": 12, "frequency_cm-1": 24, "speed_km_per_s": 4.1, "lifetime_ps": 48, "percent_of_heat": 4.5}, {"branch": 3, "at": "q = (1/11, 0, 0)", "equivalent_wavevectors": 6, "frequency_cm-1": 23, "speed_km_per_s": 4.4, "lifetime_ps": 52, "percent_of_heat": 3.0}, {"branch": 2, "at": "q = (1/11, 0, 1/9)", "equivalent_wavevectors": 12, "frequency_cm-1": 15, "speed_km_per_s": 2.5, "lifetime_ps": 66, "percent_of_heat": 2.3}, {"branch": 1, "at": "q = (1/11, 0, 1/9)", "equivalent_wavevectors": 12, "frequency_cm-1": 13, "speed_km_per_s": 1.9, "lifetime_ps": 110, "percent_of_heat": 2.1}, {"branch": 3, "at": "q = (1/11, 0, 2/9)", "equivalent_wavevectors": 12, "frequency_cm-1": 27, "speed_km_per_s": 3.1, "lifetime_ps": 41, "percent_of_heat": 1.8}, {"branch": 2, "at": "q = (1/11, 0, 0)", "equivalent_wavevectors": 6, "frequency_cm-1": 14, "speed_km_per_s": 2.7, "lifetime_ps": 81, "percent_of_heat": 1.8}, {"branch": 2, "at": "q = (1/11, 0, 4/9)", "equivalent_wavevectors": 12, "frequency_cm-1": 29, "speed_km_per_s": 3.2, "lifetime_ps": 33, "percent_of_heat": 1.4}, {"branch": 2, "at": "q = (1/11, 0, 1/3)", "equivalent_wavevectors": 12, "frequency_cm-1": 27, "speed_km_per_s": 2.8, "lifetime_ps": 36, "percent_of_heat": 1.2}], "heat_capacity_weighted_anharmonic_linewidth_percent_of_frequency": 2.0, "cubic_forces_at_classical_thermal_displacements_percent_of_harmonic": 17, "four_phonon_percent_of_heat_carrying_phonons_scattering": 7, "tunnelling_percent_of_conductivity": 3}, "structure": {"cell": {"a": 6.863, "c": 7.15}, "sites": [["Al", "2c", "1/3", "2/3", 0], ["Si", "2e", 0, 0, 0.1595], ["Te", "6k", 0.3541, 0, 0.2475]], "relaxed_in": "r²SCAN+rVV10", "starting_structure": "a calculated one from the Materials Project"}, "ground_state": {"method": "r²SCAN+rVV10", "program": "dft", "energy_above_hull_meV_per_atom": 0, "magnetic_order": "none"}, "notes_on_the_results": {"notes": ["The conductivity would be 8% higher without four-phonon scattering, and 4% lower in the relaxation-time approximation.", "Our own correction for the longest sound waves, which phono3py's mesh samples poorly, gives 7% of the conductivity.", "The grains' walls are taken to scatter every phonon. The conductivity in grains includes 0.16 W/(m K) of tunnelling, which was calculated again with the walls' scattering added to the modes' widths. The values by axis within one grain include tunnelling.", "Tunnelling isn't calculated again for the mean values without four-phonon scattering and with one isotope of each element, but is held at 0.16 W/(m K).", "By the fitted force constants, the lowest optical mode at Γ is 69 cm⁻¹, moving the atoms mostly perpendicular to c, with 90% of its kinetic energy on Te and 10% on Al; and the lowest mode of the waves that double the cell, at A, is 18 cm⁻¹, moving the atoms mostly perpendicular to c, with 87% of its kinetic energy on Te. Under 40 cm⁻¹ the fit can be off by tens of cm⁻¹, and can hide a weak instability. A mode can be low because its atoms are heavy, so these shares needn't show which atom is held most loosely.", "A separate calculation of its harmonic spectrum, by frozen waves, found no imaginary mode at its own wavevectors."]}, "run_times": {"this_property": ["Drawing of randomly displaced supercells: 1 s on 4 vCPUs (AMD EPYC).", "r²SCAN+rVV10 single point, 100 runs: from 7 s (30 atoms, 2×2×2 k-mesh) to 21 s (50 atoms, 12 k-points) on 16 vCPUs (AMD EPYC), summing to 22 min.", "r²SCAN DFPT permittivity and Born charges with their ground state (10 atoms, 4×4×4 k-mesh, 6×6×6 k-mesh for the density and further k-points of its own for the field's response): 54 s on 16 vCPUs (AMD EPYC).", "phono3py and FourPhonon, phonon Boltzmann transport with three-phonon scattering and randomly sampled four-phonon processes, after a fit of force constants to given forces (10 atoms, 1,089 three-phonon q-points): 7.9 min on 16 vCPUs (AMD EPYC).", "Together these used 8.1 vCPU-hours."]}}